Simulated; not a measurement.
{"formula": "Sr2CaAl", "space_group": "P4/mmm", "property": "relaxed structure and formation energy", "method": {"name": "r²SCAN", "program": "dft", "known_error": "On alloys and other crystals with few anions or none in our tests, it missed measured formation enthalpies by 0.05 eV per atom and volumes by 1.5% on average. Its competing phases and elements may have used any of our builds. Put on one zero, their energies agreed within 0.13 meV per atom in nine of ten, but about one magnetic run in fifty ended in another state."}, "notes": ["A learned potential took the relaxation's first steps, and DFT finished it. No distortion of lower symmetry was looked for, except any that an order of spins or orbitals brings, so the crystal may be unstable against one.", "The hull is built from a list of measured and predicted phases of these elements, in the same method. Most of those were relaxed by a learned potential and then loosely by DFT, which in a few left the potential's cell as it was.", "The states at the Fermi level are averaged over about 0.1 eV.", "The formation energy is relative to fcc Sr (ferromagnetic in r²SCAN, unlike the real metal; the moments lower that metal by about 8 meV per Sr atom), fcc Ca and fcc Al.", "Our list of phases has no other structure of this formula, so none was compared."], "structure": {"cell": {"a": 3.993, "c": 10.017}, "sites": [["Sr", "2g", 0, 0, 0.3085], ["Ca", "1c", 0.5, 0.5, 0], ["Al", "1d", 0.5, 0.5, 0.5]], "relaxed_in": "r²SCAN", "before_relaxation": {"source": "a calculated one from the Alexandria database", "space_group": "P4/mmm", "cell": {"a": 3.983, "c": 9.91}, "sites": [["Sr", "2g", 0, 0, 0.3068], ["Ca", "1c", 0.5, 0.5, 0], ["Al", "1d", 0.5, 0.5, 0.5]]}}, "values": {"formation_energy_eV_per_atom": -0.065, "energy_above_hull_meV_per_atom": 80, "cohesive_energy_eV_per_atom": 2.38, "band_gap_eV": 0.0, "states_at_fermi_level_per_eV_per_atom": 0.78, "unenhanced_sommerfeld_coefficient_mJ_per_K2_per_mol_of_atoms": 1.83, "density_g_per_cm3": 2.52, "volume_Å3_per_atom": 39.93, "magnetic_order": "none", "dimensions_of_bonding": 3, "is_polar": false, "nearest_neighbours_Å": {"Sr–Al": 3.41, "Ca–Ca": 3.99}, "neighbours": {"Sr": "4 Al at 3.41 Å, 5 Sr (1 at 3.84 and 4 at 3.99 Å) and 4 Ca at 4.19 Å", "Ca": "4 Ca at 3.99 Å and 8 Sr at 4.19 Å [cuboctahedron]", "Al": "8 Sr at 3.41 Å [cube]"}, "shortest_distances_of_other_pairs_Å": {"Al–Al": 3.99}, "energy_above_that_mixture_meV_per_atom": 80}, "notes_on_the_results": {"notes": ["No lower state came from starting with parallel or opposed spins. The first, coarse run had moments, which died in the relaxation."]}, "run_times": {"relaxation_and_ground_state": ["The learned potential PET-MAD, first guess at the structure, which DFT may not use (4 atoms): 7 s on 4 vCPUs (AMD EPYC).", "r²SCAN single point, 9 runs: from 6 s (4 atoms, 256 k-points, light settings) to 32 s (8 atoms, 128 k-points, spin-polarised, light settings) on 4 vCPUs (Intel Xeon), summing to 2.1 min.", "r²SCAN relaxation, 2 runs (4 atoms, 256 k-points, spin-polarised, 6 steps): 50 to 51 s each on 4 vCPUs (Intel Xeon).", "r²SCAN relaxation (4 atoms, 1,352 k-points, 4 steps): 15 s on 16 vCPUs (Intel Xeon).", "r²SCAN single point with band energies (4 atoms, 294 k-points, bands at 149 k-points): 11 s on 4 vCPUs (Intel Xeon).", "Together these used 20 vCPU-minutes."]}}